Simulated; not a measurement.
{"formula": "Mn5Co6Si", "space_group": "Immm", "property": "electric field gradients and quadrupole couplings", "method": {"name": "r²SCAN", "program": "dft", "known_error": "In our tests on 74 crystals, none a known magnet or with a U, 83 quadrupole couplings lay typically 10% from the measured ones, but small ones can be far off, and in four salts with nearly degenerate d orbitals Fe's Mössbauer splittings were mostly 1.6 to 3 times too large."}, "notes": ["The gradients are for atoms at rest. Vzz is the tensor's principal value of largest size. A coupling is the size of eQVzz/h, for the isotope's tabulated quadrupole moment Q (Stone, IAEA, INDC(NDS)-0833, 2021). A site's number counts its element's sites in the structure's order.", "The gradients are those of the magnetic state, whose order, uneven filling of the orbitals or slight distortion can give a site a gradient or an asymmetry that the structure's symmetry forbids. Where it makes a site's atoms differ, the largest is given. An NQR line leaves out the hyperfine field of that order, which would split it.", "The remaining notes are on the crystal's structure and ground state.", "r²SCAN puts the magnetic metals Cr, Fe and Co too low in energy beside many of their compounds, so one that has been made can seem unstable, most of all where that element is among its competing phases.", "r²SCAN can give a metal moments that are too large, or that the real one lacks, and can choose the wrong order.", "r²SCAN's large moments on Mn made several metals' volumes over 5% too large in our tests."], "caution": "Some of these results are doubtful; see the notes after them.", "values": {"sites": {"Mn1": {"Vzz_1e21_V_per_m2": 2.89, "asymmetry": 0.07, "isotope": "55Mn", "quadrupole_coupling_size_MHz": 23.1, "highest_NQR_line_MHz": 6.92}, "Mn2": {"Vzz_1e21_V_per_m2": -1.39, "asymmetry": 0.26, "isotope": "55Mn", "quadrupole_coupling_size_MHz": 11.1, "highest_NQR_line_MHz": 3.28}, "Mn3": {"Vzz_1e21_V_per_m2": -0.03}, "Co1": {"Vzz_1e21_V_per_m2": 1.07, "asymmetry": 0.8, "Vzz_axis": "along b", "isotope": "59Co", "quadrupole_coupling_size_MHz": 10.9, "highest_NQR_line_MHz": 2.17}, "Co2": {"Vzz_1e21_V_per_m2": 0.35, "asymmetry": 0.98, "isotope": "59Co", "quadrupole_coupling_size_MHz": 3.6, "highest_NQR_line_MHz": 0.693}, "Si": {"Vzz_1e21_V_per_m2": 0.15, "asymmetry": 0.73}}}, "structure": {"cell": {"a": 3.99, "b": 5.658, "c": 11.981}, "sites": [["Mn", "2a", 0, 0, 0], ["Mn", "4i", 0, 0, 0.3336], ["Mn", "4j", 0.5, 0, 0.1663], ["Co", "4h", 0, 0.2451, 0.5], ["Co", "8l", 0, 0.2528, 0.1653], ["Si", "2d", 0.5, 0, 0.5]], "relaxed_in": "r²SCAN", "starting_structure": "a calculated one from the Alexandria database"}, "ground_state": {"method": "r²SCAN", "program": "dft", "energy_above_hull_meV_per_atom": 49, "magnetic_order": "ferromagnetic"}, "notes_on_the_results": {"notes": ["At Co2, a coarser mesh of k-points changes the gradient by 5%.", "By Löwdin's projections, Co1's d orbitals hold 7.92 electrons, and dxy + dx²−y² − (dxz + dyz)/2 − dz² is +0.03, with z along the axis of Vzz; Co2's d orbitals hold 7.89 electrons, and dxy + dx²−y² − (dxz + dyz)/2 − dz² is −0.02, with z along the axis of Vzz. These counts move charge from anions to cations, so they compare only between sites with like neighbours, and to about 0.03 electron. A positive imbalance makes Vzz more positive, but uneven p orbitals, which aren't counted, often outweigh it.", "At Mn1, Mn2, Mn3 and Si, a coarser mesh of k-points may change the gradient by up to a quarter, or by 0.04 × 10²¹ V/m² where it is small.", "At Mn3 the asymmetry comes out as 0.66, and 55Mn's coupling and highest NQR line as 0.251 and 0.07 MHz. Only Vzz is given as a value, and it shows only that the gradient is near zero, since in a metal so small a one may be mostly the k-mesh's noise.", "Where the asymmetry is near 1, Vzz's sign and axis say little."]}, "run_times": {"this_property": ["r²SCAN single point with electric field gradients, 2 runs (12 atoms, spin-polarised): 31 s (648 k-points) and 67 s (1,536 k-points) on 16 vCPUs (AMD EPYC).", "r²SCAN single point (12 atoms, 648 k-points, spin-polarised): 39 s on 16 vCPUs (AMD EPYC).", "Together these used 37 vCPU-minutes."]}}